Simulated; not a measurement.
{"material": "Zr5CSb3", "space_group": "P6_3/mcm (193)", "method": "Plane-wave PAW DFT in our DFT code, on a perfect, fully ordered crystal, which may really be disordered, or stable only at another pressure or temperature. The main method, r²SCAN, relaxed it at 0 K within its space group, and searched its primitive cell for a lower electronic or magnetic state. Its Fermi surface is in r²SCAN, PBEsol, LAK (the meta-GGA of Lebeda, Aschebrock and Kümmel), HSE06 and r²SCAN with spin–orbit coupling, all from that structure and any moments, with no further search. Spin–orbit coupling is left out unless it's named. The interpolated bands were cut into sheets at a row of energies, for a thermal mean at 295 K, and Chambers's formula was summed over the electrons' semiclassical orbits on them, without magnetic breakdown. Except in any section on phonons, the scattering isn't calculated. Every state is assumed to have either the same mean free path λ or the same relaxation time, whose size then cancels from the weak-field Hall coefficient. In r²SCAN, PBEsol, LAK, HSE06 and r²SCAN with spin–orbit coupling the sheets are the program's coarser ones, since the run with the usual ones failed. The Hall tensors for assumed scattering in r²SCAN, PBEsol, LAK, HSE06 and r²SCAN with spin–orbit coupling, at 295 K, and any bands' parts of them, come instead from further runs, in which our own code summed the weak-field limit of Chambers's formula over the sheets' triangles, with no orbits. Those sheets were cut at the usual accuracy, though in PBEsol, LAK, HSE06 and r²SCAN with spin–orbit coupling without the program's optional refinement.", "definitions": "The Hall tensor R is that of E = (R B) × J, and is negative for electrons. Its mean is a third of its trace. The Hall density is 1/|eR|, from that mean, and counts the carriers only for a single round pocket. ρλ is the resistivity times an equal path, and its mean is that of the mean conductivity. The Hall mobility is the size of the mean R over the mean resistivity, so in an anisotropic metal it mixes directions. It's left out where the anisotropy is extreme, or puts it above the mobility for every choice of axes. The ballistic conductance is per area of the named plane. x lies along a, y in the plane of a and b, and z at right angles to both.", "tests": "Our tests, as shares of a Hall tensor's largest component (or of 0.5e-10 m³/C, if that is more), for assumed scattering: in the main method, finer meshes and sheets moved about 4,000 metals' tensors at 0 K by a median 0.3%, about one in 100 by over 10%, and the worst by 56%. Our own sum over the triangles stands in for the orbits where the usual sheets failed, where ρλ differs over tenfold between directions, or where the tensors at 0 and 295 K lie very far apart. In PBEsol, VASP with BoltzTraP2 repeated 131 cells of up to 8 atoms within a median 2.5% for equal paths and 5% for equal times, though a tenth were over about 20% off, and the worst 73%. The finer settings moved the mean transverse magnetoresistance at 100 T nm by a median 0.3% of itself and up to 20%, where it's over 0.001%. HSE06's k-mesh is twice as coarse as the others', and neither it nor the phonons' meshes were tested.", "lab_check": "Our Hall coefficients missed their lab check, which was fixed beforehand for equal paths. In 15 nonmagnetic compounds at room temperature, two of them silicides and none an aluminide, the main method's differed from the measured ones by a median 59%, with one sign wrong, and 5 of 14 elements' signs were wrong too. For equal times the compounds' differed by 57%, with no sign wrong. With the phonons' own scattering they differed by 39%, with no sign wrong, in the 14 that gave a value. Most of the measurements are of films or were read off figures, and three doubtful ones were left out. Other studies of three of our worst misses, which we looked for only afterwards, differ from those used by up to tenfold and lie nearer to ours, so these figures may overstate our errors up to twofold.", "series": ["Crystals in P6_3/mcm with 6 Sb, 4+6 Zr and 2 X in the primitive cell: Hall coefficients", "Crystals in P6_3/mcm with 2 C, 4+6 Zr and 6 X in the primitive cell: Hall coefficients"], "doubts": ["Some of these results are doubtful; see the notes after them."], "with_the_phonons'_scattering": "Its phonons weren't calculated, so its stability is unchecked too.", "Hall_coefficient_at_295_K_for_assumed_scattering_1e-10_m3_C": {"r²SCAN": {"equal_mean_free_paths": {"field along a": -4.48, "field along c": -12.8, "mean": -7.26}, "equal_relaxation_times": {"field along a": -1.7, "field along c": -21.1, "mean": -8.18}}, "PBEsol": {"equal_mean_free_paths": {"field along a": -4.34, "field along c": -6.88, "mean": -5.19}, "equal_relaxation_times": {"field along a": 0.584, "field along c": -11.3, "mean": -3.39}}, "LAK": {"equal_mean_free_paths": {"field along a": -5.58, "field along c": -12.8, "mean": -7.98}, "equal_relaxation_times": {"field along a": -4.11, "field along c": -23.9, "mean": -10.7}}, "HSE06": {"equal_mean_free_paths": {"field along a": -5.21, "field along c": -18.7, "mean": -9.69}, "equal_relaxation_times": {"field along a": -3.36, "field along c": -26.4, "mean": -11.1}}, "r²SCAN with spin–orbit coupling": {"equal_mean_free_paths": {"field along a": -4.69, "field along c": -15.2, "mean": -8.18}, "equal_relaxation_times": {"field along a": -3.88, "field along c": -25.3, "mean": -11.0}}}, "its_mean_for_equal_paths": {"sign": "All 5 methods with a value have it negative, though they share that assumption.", "range_across_methods_1e-10_m3_C": 4.5, "as_percent_of_their_mean_size": 59.0}, "from_that_mean": {"r²SCAN": {"sign": "as of electrons", "Hall_density_1e22_per_cm3": 0.86, "Hall_density_per_atom": 0.172, "Hall_mobility_for_each_nm_of_path_cm2_V_s": 2.82}, "PBEsol": {"sign": "as of electrons", "Hall_density_1e22_per_cm3": 1.2, "Hall_density_per_atom": 0.24, "Hall_mobility_for_each_nm_of_path_cm2_V_s": 2.16}, "LAK": {"sign": "as of electrons", "Hall_density_1e22_per_cm3": 0.782, "Hall_density_per_atom": 0.156, "Hall_mobility_for_each_nm_of_path_cm2_V_s": 2.99}, "HSE06": {"sign": "as of electrons", "Hall_density_1e22_per_cm3": 0.644, "Hall_density_per_atom": 0.129, "Hall_mobility_for_each_nm_of_path_cm2_V_s": 3.51}, "r²SCAN with spin–orbit coupling": {"sign": "as of electrons", "Hall_density_1e22_per_cm3": 0.763, "Hall_density_per_atom": 0.152, "Hall_mobility_for_each_nm_of_path_cm2_V_s": 2.9}}, "by_band_in_r²SCAN_for_equal_paths": {"about": "The bands near the Fermi level, upwards in energy, but for those with next to no part. Two that a screw axis sticks together on a face of the zone count as one.", "bands": [{"percent_of_the_conductivity": 9.6, "part_of_the_mean_Hall_coefficient_1e-10_m3_C": 3.29}, {"percent_of_the_conductivity": 80.1, "part_of_the_mean_Hall_coefficient_1e-10_m3_C": -5.65}, {"percent_of_the_conductivity": 10.3, "part_of_the_mean_Hall_coefficient_1e-10_m3_C": -4.9}]}, "magnetoresistance": {"about": "The rise of the resistivity in a field, in % and to no finer than 0.001, for equal paths. It depends only on the field times the path. A mean is over fields and currents along x, y and z. These values have no lab check.", "transverse_mean": {"r²SCAN": {"100 T nm": 4.6, "1000 T nm": 100.0}, "PBEsol": {"100 T nm": 4.8, "1000 T nm": 100.0}, "LAK": {"100 T nm": 5.0, "1000 T nm": 110.0}, "HSE06": {"100 T nm": 4.6, "1000 T nm": 100.0}, "r²SCAN with spin–orbit coupling": {"100 T nm": 4.0, "1000 T nm": 98.0}}, "longitudinal_mean": {"r²SCAN": {"100 T nm": 2.6, "1000 T nm": 39.0}, "PBEsol": {"100 T nm": 2.6, "1000 T nm": 36.0}, "LAK": {"100 T nm": 2.8, "1000 T nm": 41.0}, "HSE06": {"100 T nm": 2.7, "1000 T nm": 42.0}, "r²SCAN with spin–orbit coupling": {"100 T nm": 1.9, "1000 T nm": 36.0}}, "in_r²SCAN_at_100_T_nm": {"field along x": {"current along x": 3.1, "current along y": 6.0, "current along z": 3.7}, "field along y": {"current along x": 6.0, "current along y": 3.2, "current along z": 3.8}, "field along z": {"current along x": 4.2, "current along y": 4.2, "current along z": 1.4}}}, "Fermi_surface": {"r²SCAN": {"rho_lambda_1e-16_ohm_m2": {"along a": 34.2, "along c": 17.2, "mean": 25.7}, "mean_speed_1e5_m_s": 2.58, "ballistic_conductance_1e15_S_m2": {"(0001)": 0.37, "(10-10)": 0.237, "(11-20)": 0.241, "(10-11)": 0.331}}, "PBEsol": {"rho_lambda_1e-16_ohm_m2": {"along a": 32.6, "along c": 15.7, "mean": 24.0}, "mean_speed_1e5_m_s": 2.47, "ballistic_conductance_1e15_S_m2": {"(0001)": 0.406, "(10-10)": 0.251, "(11-20)": 0.254, "(10-11)": 0.358}}, "LAK": {"rho_lambda_1e-16_ohm_m2": {"along a": 34.5, "along c": 18.4, "mean": 26.7}, "mean_speed_1e5_m_s": 2.51, "ballistic_conductance_1e15_S_m2": {"(0001)": 0.351, "(10-10)": 0.234, "(11-20)": 0.237, "(10-11)": 0.316}}, "HSE06": {"rho_lambda_1e-16_ohm_m2": {"along a": 35.7, "along c": 19.0, "mean": 27.6}, "mean_speed_1e5_m_s": 2.94, "ballistic_conductance_1e15_S_m2": {"(0001)": 0.337, "(10-10)": 0.225, "(11-20)": 0.228, "(10-11)": 0.306}}, "r²SCAN with spin–orbit coupling": {"rho_lambda_1e-16_ohm_m2": {"along a": 37.2, "along c": 19.0, "mean": 28.2}, "mean_speed_1e5_m_s": 2.41, "ballistic_conductance_1e15_S_m2": {"(0001)": 0.337, "(10-10)": 0.218, "(11-20)": 0.222, "(10-11)": 0.302}}}, "at_0_K": {"Hall_coefficient_1e-10_m3_C": {"r²SCAN": {"equal_mean_free_paths": {"field along a": -3.74, "field along c": -15.5, "mean": -7.65}, "equal_relaxation_times": {"field along a": -0.301, "field along c": -22.3, "mean": -7.63}}}, "largest_change_of_a_component_with_finer_meshes_and_sheets_in_r²SCAN": {"equal_mean_free_paths": {"1e-10_m3_C": 0.065, "percent_of_the_largest_component": 0.4}, "equal_relaxation_times": {"1e-10_m3_C": 0.057, "percent_of_the_largest_component": 0.3}}}, "copper_calculated_likewise": {"Hall_coefficient_at_295_K_1e-10_m3_C": {"with_the_phonons'_scattering": {"r²SCAN": -0.399, "PBEsol": -0.389, "RPBE": -0.477}, "equal_mean_free_paths": {"r²SCAN": -0.357, "PBEsol": -0.358, "LAK": -0.35, "HSE06": -0.375}, "equal_relaxation_times": {"r²SCAN": -0.452, "PBEsol": -0.453, "LAK": -0.444, "HSE06": -0.472}}, "transverse_magnetoresistance_at_100_T_nm_percent": {"r²SCAN": 0.027, "PBEsol": 0.027, "LAK": 0.027, "HSE06": 0.028}}, "structure_in_r²SCAN": {"conventional_cell": {"lengths_A": [8.4061, 8.4061, 5.8722], "angles_deg": [90.0, 90.0, 120.0]}, "primitive_vectors_A": [[8.4061, 0.0, 0.0], [-4.2031, 7.2799, 0.0], [0.0, 0.0, 5.8722]], "fractional_sites": [["Zr", 0.3333, 0.6667, 0.0], ["Zr", 0.6667, 0.3333, 0.5], ["Zr", 0.6667, 0.3333, 0.0], ["Zr", 0.3333, 0.6667, 0.5], ["Zr", 0.2202, 0.0, 0.25], ["Zr", 0.0, 0.2202, 0.25], ["Zr", 0.7798, 0.7798, 0.25], ["Zr", 0.7798, 0.0, 0.75], ["Zr", 0.0, 0.7798, 0.75], ["Zr", 0.2202, 0.2202, 0.75], ["C", 0.0, 0.0, 0.0], ["C", 0.0, 0.0, 0.5], ["Sb", 0.5959, 0.0, 0.25], ["Sb", 0.0, 0.5959, 0.25], ["Sb", 0.4041, 0.4041, 0.25], ["Sb", 0.4041, 0.0, 0.75], ["Sb", 0.0, 0.4041, 0.75], ["Sb", 0.5959, 0.5959, 0.75]]}, "notes_on_the_results": {"doubts": ["In HSE06 the program warned of a possible lower state, with a gap or unpaired spins, though true metals can get that warning too. None was searched for."]}, "run_times": ["r²SCAN relaxation of the crystal, with a search for lower electronic states, in our DFT code (18 atoms): 153 s on 32 vCPUs (AMD EPYC).", "r²SCAN Fermi sheets at 295 K, with their orbits in a magnetic field, in our DFT code, in which at least one calculation stopped for want of memory: 71 s on 16 vCPUs (AMD EPYC).", "r²SCAN Fermi sheets at 295 K, with their orbits in a magnetic field, in our DFT code (18 atoms): 57 s on 16 vCPUs (AMD EPYC).", "r²SCAN Fermi sheets at 0 K, with their orbits in a magnetic field, in our DFT code, 2 runs (18 atoms): 38 to 81 s each on 16 vCPUs (AMD EPYC, Intel Xeon).", "PBEsol Fermi sheets at 295 K, with their orbits in a magnetic field, in our DFT code, in which at least one calculation stopped for want of memory: 64 s on 16 vCPUs (AMD EPYC).", "PBEsol Fermi sheets at 295 K, with their orbits in a magnetic field, in our DFT code (18 atoms): 52 s on 16 vCPUs (Intel Xeon).", "LAK Fermi sheets at 295 K, with their orbits in a magnetic field, in our DFT code, in which at least one calculation stopped for want of memory: 99 s on 16 vCPUs (AMD EPYC).", "LAK Fermi sheets at 295 K, with their orbits in a magnetic field, in our DFT code (18 atoms): 100 s on 16 vCPUs (Intel Xeon).", "HSE06 Fermi sheets at 295 K, with their orbits in a magnetic field, in our DFT code, in which at least one calculation stopped for want of memory: 219 s on 16 vCPUs (Intel Xeon).", "HSE06 Fermi sheets at 295 K, with their orbits in a magnetic field, in our DFT code (18 atoms): 111 s on 16 vCPUs (Intel Xeon).", "r²SCAN with spin–orbit coupling Fermi sheets at 295 K, with their orbits in a magnetic field, in our DFT code, in which at least one calculation stopped for want of memory: 399 s on 16 vCPUs (AMD EPYC 9755).", "r²SCAN with spin–orbit coupling Fermi sheets at 295 K, with their orbits in a magnetic field, in our DFT code (18 atoms): 139 s on 16 vCPUs (Intel Xeon).", "r²SCAN Fermi sheets at 295 K, for the sum over their triangles, in our DFT code (18 atoms): 288 s on 16 vCPUs (AMD EPYC).", "PBEsol Fermi sheets at 295 K, for the sum over their triangles, in our DFT code (18 atoms): 57 s on 16 vCPUs (AMD EPYC).", "LAK Fermi sheets at 295 K, for the sum over their triangles, in our DFT code (18 atoms): 56 s on 16 vCPUs (AMD EPYC).", "HSE06 Fermi sheets at 295 K, for the sum over their triangles, in our DFT code (18 atoms): 133 s on 16 vCPUs (AMD EPYC).", "r²SCAN with spin–orbit coupling Fermi sheets at 295 K, for the sum over their triangles, in our DFT code, in which at least one calculation stopped for want of memory: 128 s on 16 vCPUs (AMD EPYC).", "r²SCAN with spin–orbit coupling Fermi sheets at 295 K, for the sum over their triangles, in our DFT code (18 atoms): 121 s on 32 vCPUs (Intel Xeon)."]}